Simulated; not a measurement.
{"material": "amorphous La₄₁Ti₃₂Hf₂₇ oxide", "nominal_atomic_percent": {"Hf": 9.66, "La": 14.67, "O": 64.22, "Ti": 11.45}, "how_its_cells_were_made": "The learned potential PET-MAD-S 1.6 cooled 6 melts of about 100 atoms (starting temperature 4000 to 4400 K) at 89 to 98 K/ps, with its pressure corrected to DFT's, to 45% of their starting temperature, and then to 300 K in a few ps. VASP, in r²SCAN+rVV10 without spin, then relaxed each glass's atoms and volume at 0 K. Springs kept the hot anions from pairing. So fast a quench leaves more disorder than a real glass has, and the composition may really crystallise or unmix.", "cell": "Number 6 of 6. One cell's values scatter about the glass's.", "atoms_in_the_cell": {"Hf": 10, "La": 16, "O": 66, "Ti": 11}, "structure": {"method": "A learned potential's quench, last relaxed in r²SCAN+rVV10 by our DFT code.", "cubic_cell_side_angstrom": 11.283, "positions_angstrom": {"Hf": [[4.42, 1.93, 9.69], [2.87, 3.48, 1.04], [6.54, 7.79, 9.75], [5.92, 4.94, 0.02], [1.0, 7.67, 6.53], [10.06, 0.2, 9.43], [10.32, 4.12, 7.45], [1.54, 9.67, 8.78], [8.45, 4.34, 1.9], [9.32, 3.21, 10.2]], "La": [[7.48, 10.7, 4.2], [10.95, 0.54, 6.12], [11.0, 1.39, 2.43], [6.42, 4.91, 7.87], [10.58, 5.52, 4.26], [4.75, 8.0, 6.54], [5.21, 1.27, 2.3], [5.36, 8.54, 1.94], [5.7, 4.4, 4.18], [2.76, 6.51, 3.64], [1.63, 9.44, 1.21], [9.08, 8.3, 7.45], [7.4, 1.37, 7.68], [2.91, 4.44, 6.76], [2.82, 6.64, 10.66], [9.21, 8.15, 0.63]], "O": [[0.88, 5.6, 2.43], [10.0, 10.78, 4.0], [8.54, 4.15, 8.46], [0.46, 10.47, 10.51], [9.32, 2.97, 3.13], [7.67, 8.58, 2.69], [7.12, 3.39, 6.1], [1.7, 0.69, 0.95], [5.75, 0.43, 9.97], [11.07, 1.79, 10.49], [8.64, 1.15, 5.61], [7.88, 4.24, 11.13], [9.81, 1.99, 8.16], [0.87, 1.65, 4.48], [9.49, 7.75, 4.49], [3.77, 3.58, 2.86], [5.8, 6.79, 3.62], [2.62, 6.58, 6.1], [6.49, 9.46, 11.08], [10.16, 3.7, 0.78], [2.3, 5.23, 8.9], [8.94, 10.65, 7.95], [0.56, 0.1, 8.26], [11.17, 9.38, 5.97], [10.78, 4.54, 9.54], [5.1, 9.01, 8.93], [3.76, 8.56, 4.47], [9.89, 3.61, 5.61], [7.28, 0.26, 1.55], [2.53, 8.79, 7.33], [1.72, 4.33, 4.73], [5.6, 3.54, 9.72], [6.85, 2.16, 3.78], [5.2, 6.2, 9.69], [5.21, 10.41, 3.4], [6.73, 6.82, 0.35], [9.57, 6.02, 1.76], [10.85, 6.04, 6.74], [5.03, 5.57, 6.18], [3.56, 1.01, 3.95], [0.8, 7.52, 4.45], [0.27, 7.09, 0.14], [8.29, 1.38, 10.13], [8.08, 5.34, 3.89], [3.89, 2.91, 5.36], [2.42, 2.57, 10.09], [4.01, 5.09, 0.68], [4.16, 10.31, 0.76], [0.16, 8.31, 8.39], [1.7, 10.15, 3.5], [9.1, 10.45, 10.98], [3.33, 10.94, 6.06], [6.92, 7.2, 7.8], [1.43, 2.87, 2.32], [6.42, 4.22, 1.88], [0.91, 3.34, 7.7], [3.13, 7.67, 1.61], [2.77, 8.95, 10.26], [4.58, 1.97, 7.68], [8.55, 7.99, 9.67], [10.82, 8.98, 2.19], [1.47, 4.61, 0.03], [3.09, 0.13, 9.62], [4.3, 2.23, 0.45], [6.02, 0.4, 5.98], [7.12, 8.56, 5.38]], "Ti": [[7.41, 11.15, 11.13], [7.54, 7.35, 4.03], [1.42, 0.87, 10.54], [3.32, 10.35, 4.26], [2.33, 2.74, 4.02], [4.38, 1.15, 5.97], [11.26, 5.49, 0.92], [10.8, 9.02, 4.03], [8.3, 2.74, 4.83], [1.23, 3.93, 9.47], [4.42, 10.17, 10.27]]}}, "density": {"method": "The volume that VASP's r²SCAN+rVV10 gave after the learned potential's quench.", "known_error": "It was 4% from the measured density (root mean square) in 45 oxide glasses and dense films.", "g_per_cm3": 6.46}, "thermal_conductivity": {"method": "Calculated by the harmonic theory of Allen and Feldman, in r²SCAN+rVV10 without spin, by our plane-wave PAW DFT code. That relaxed the cell's atoms again at its volume, to 0.003 eV/Å, and found its force constants by perturbation theory, at 500 eV and Γ. They were interpolated to 4×4×4 wavevectors, with the long-ranged forces of the Born charges. A mode's diffusivity sums its couplings to the others by the heat flux, and we gave that sum's delta function a Gaussian's standard deviation of 0.99 meV, which is four spacings of the lower half of the modes. The modes have Bose–Einstein statistics, and the structure is frozen at every temperature. Anharmonicity, the long free paths of sound waves, any electrons' heat and a film's interfaces are left out.", "known_error": "It usually reads low, and it failed its check on films. For about 55 bulk oxide glasses at room temperature, it gave a median 0.8 of the measured value, and 0.65 to 1.1 for eight in ten. About a quarter of those were measured as diffusivities, which we multiplied by our own heat capacities. For 19 oxide and nitride films the median was 0.8 too, but that range was 0.5 to 1.6, and it predicted the changes between one laboratory's films no better than assuming none. In–Zn and In–Ga–Zn oxides read 0.45 to 0.75, and no oxide of Hf or Zr could be checked. Other temperatures are nearly unchecked, and the cold values can be much lower still, as Si₃N₄'s was at 100 K.", "at_300_k_w_per_m_k": 0.77, "along_x_y_and_z_at_300_k_w_per_m_k": [0.777, 0.752, 0.782], "by_temperature_w_per_m_k": {"100 K": 0.405, "150 K": 0.544, "200 K": 0.645, "250 K": 0.718, "300 K": 0.77, "400 K": 0.835, "500 K": 0.87, "600 K": 0.892}}, "dielectric_response": {"method": "Perturbation theory in r²SCAN+rVV10 by our DFT code, on a shifted 2×2×2 mesh, with the ions' part from the harmonic modes at Γ. One soft mode can dominate that part in a cell.", "known_error": "These weren't themselves checked against measurements. In 356 oxide cells both constants were a median 2% above those of a method in VASP, whose static constant erred by about 25% against measured oxides. That one was 1.6 to 1.8 times too high for five of nine films with much La or Zr, and only 0.4 to 0.6 of the four highest measured constants, those of Nb₂O₅, SrTa₂O₆, LaLuO₃ and a bismuth borate.", "electronic_dielectric_constant": 4.44, "static_dielectric_constant": 23.6, "mean_born_charges_e": {"Hf": 4.79, "La": 4.29, "O": -2.51, "Ti": 4.48}}, "run_times": ["r²SCAN+rVV10 relaxation, perturbation theory with a field and Allen–Feldman sums in our DFT code (103 atoms): 869 s on 16 vCPUs (AMD EPYC)."]}